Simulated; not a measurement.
{"formula": "Hf3CuAl3Ge2", "space_group": "P-62m", "property": "relaxed structure and formation energy", "method": {"name": "r²SCAN", "program": "dft", "known_error": "On alloys and other crystals with few anions or none in our tests, it missed measured formation enthalpies by 0.05 eV per atom and volumes by 1.5% on average. Its competing phases and elements may have used any of our builds. Put on one zero, their energies agreed within 0.13 meV per atom in nine of ten, but about one magnetic run in fifty ended in another state."}, "notes": ["A learned potential took the relaxation's first steps, and DFT finished it. No distortion of lower symmetry was looked for, except any that an order of spins or orbitals brings, so the crystal may be unstable against one.", "The values with spin–orbit coupling rest on a further run, with no atom moved. All the others leave it out.", "The hull is built from a list of measured and predicted phases of these elements, in the same method. Most of those were relaxed by a learned potential and then loosely by DFT, which in a few left the potential's cell as it was.", "In our tests the cohesive energies of 22 transition metals missed by 0.4 eV per atom on average, and a compound carries its elements' errors in proportion.", "The states at the Fermi level are averaged over about 0.1 eV.", "The formation energy is relative to hcp Hf, fcc Cu, fcc Al and diamond Ge.", "Our list of phases has no other structure of this formula, so none was compared."], "structure": {"cell": {"a": 6.756, "c": 3.776}, "sites": [["Hf", "3f", 0.3912, 0, 0], ["Cu", "1a", 0, 0, 0], ["Al", "3g", 0.7578, 0, 0.5], ["Ge", "2d", "1/3", "2/3", 0.5]], "relaxed_in": "r²SCAN", "before_relaxation": {"source": "a calculated one from the Alexandria database", "space_group": "P-62m", "cell": {"a": 6.804, "c": 3.799}, "sites": [["Hf", "3f", 0.3906, 0, 0], ["Cu", "1a", 0, 0, 0], ["Al", "3g", 0.7573, 0, 0.5], ["Ge", "2d", "1/3", "2/3", 0.5]]}}, "values": {"formation_energy_eV_per_atom": -0.518, "energy_above_hull_meV_per_atom": 28, "cohesive_energy_eV_per_atom": 5.13, "band_gap_eV": 0.0, "states_at_fermi_level_per_eV_per_atom": 0.14, "unenhanced_sommerfeld_coefficient_mJ_per_K2_per_mol_of_atoms": 0.32, "density_g_per_cm3": 9.18, "volume_Å3_per_atom": 16.59, "magnetic_order": "none", "formation_energy_with_spin_orbit_eV_per_atom": -0.52, "band_gap_with_spin_orbit_eV": 0.0, "states_at_fermi_level_with_spin_orbit_per_eV_per_atom": 0.12, "dimensions_of_bonding": 3, "is_polar": false, "nearest_neighbours_Å": {"Cu–Al": 2.5, "Al–Ge": 2.62, "Hf–Cu": 2.64}, "neighbours": {"Hf": "1 Cu at 2.64 Å, 4 Ge at 2.81 Å, 6 Al (4 at 2.98 and 2 at 3.11 Å) and 4 Hf at 3.61 Å", "Cu": "6 Al at 2.50 Å and 3 Hf at 2.64 Å", "Al": "2 Cu at 2.50 Å, 2 Ge at 2.62 Å, 2 Al at 2.83 Å and 6 Hf (4 at 2.98 and 2 at 3.11 Å)", "Ge": "3 Al at 2.62 Å and 6 Hf at 2.81 Å"}, "shortest_distances_of_other_pairs_Å": {"Cu–Cu": 3.78, "Ge–Ge": 3.78}, "lowest_mixture_of_other_formulas": [{"formula": "Hf5Ge4", "space_group": "Pnma", "share_of_atoms": 0.38, "formation_energy_eV_per_atom": -0.763, "structure_is_from": "the Materials Project"}, {"formula": "HfAl3", "space_group": "I4/mmm", "share_of_atoms": 0.273, "formation_energy_eV_per_atom": -0.439, "structure_is_from": "the Materials Project"}, {"formula": "HfCu6Al6", "space_group": "Immm", "share_of_atoms": 0.241, "formation_energy_eV_per_atom": -0.34, "structure_is_from": "Alexandria"}, {"formula": "Hf2AlGe3", "space_group": "Amm2", "share_of_atoms": 0.107, "formation_energy_eV_per_atom": -0.515, "structure_is_by_analogy": true}], "energy_above_that_mixture_meV_per_atom": 28}, "notes_on_the_results": {"notes": ["No lower state came from starting with parallel spins.", "Its electrons could fill whole bands, but these overlap the next by at least 0.83 eV."]}, "run_times": {"relaxation_and_ground_state": ["The learned potential PET-MAD, first guess at the structure, which DFT may not use (9 atoms): 11 s on 4 vCPUs (Intel Xeon).", "r²SCAN single point, 5 runs (9 atoms): from 13 s (270 k-points, light settings) to 22 s (832 k-points) on 4 vCPUs (AMD EPYC), summing to 91 s.", "r²SCAN relaxation (9 atoms, 360 k-points, 6 steps): 34 s on 4 vCPUs (AMD EPYC).", "r²SCAN single point with band energies (9 atoms, 396 k-points, bands at 144 k-points): 15 s on 16 vCPUs (AMD EPYC).", "r²SCAN single point with density of states (9 atoms, 200 k-points, 1,600-point k-mesh for the density of states): 23 s on 4 vCPUs (AMD EPYC).", "r²SCAN+SOC single point with density of states (9 atoms, 200 k-points, 1,600-point k-mesh for the density of states): 29 s on 16 vCPUs (AMD EPYC).", "Together these used 22 vCPU-minutes."]}}